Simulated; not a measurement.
{"formula": "YSi2", "space_group": "I4_1/amd", "property": "dilute substitutional solute", "of": {"solute": "Sr"}, "method": {"name": "r²SCAN supercell, relaxed in a fixed cell and corrected for its strain", "program": "dft", "known_error": "In pure non-magnetic metals, plain r²SCAN missed 22 measured heats of solution by 0.13 eV on average and up to 0.5, 32 changes of volume by 0.6 Å³ and up to 3.8, with transition metals' the worst, and 18 bindings with a vacancy by 0.07 eV and up to 0.2, and all three heats at saturation were 0.3 to 0.7 eV too high; no compound was checked."}, "notes": ["One atom of Sr took the place of one of Y or Si in a supercell of 54 atoms that repeats every 11.1 Å, and the atoms were relaxed in the fixed cell. Each of two unlike sites was calculated.", "No site between the atoms was calculated. Each relaxation kept its starting symmetry, so a lower form with less would have been missed. Zero-point motion and the entropy of vibrations are left out."], "caution": "The crystal's structure or ground state is in some doubt; see the notes after the results.", "structure": {"origin_choice": 2, "cell": {"a": 4.01, "c": 14.324}, "sites": [["Y", "4a", 0, 0.75, 0.125], ["Si", "8e", 0, 0.25, 0.2922]], "relaxed_in": "r²SCAN", "starting_structure": "a calculated one from the Materials Project"}, "values": {"replaces": "Y", "heat_of_solution_from_its_element_eV": -1.16, "chemical_potential_of_the_replaced_atom_for_that_heat_from_its_element_eV": -1.93, "heat_of_solution_at_saturation_eV": 0.11, "change_of_volume_Å3_per_solute_atom": 8.1, "strongest_binding_with_a_neighbouring_vacancy_that_is_not_rare_at_that_chemical_potential_eV": -0.08, "that_vacancy_is_of": "Si"}, "ground_state": {"method": "r²SCAN", "program": "dft", "energy_above_hull_meV_per_atom": 78, "magnetic_order": "none"}, "notes_on_the_results": {"notes": ["Its heat of solution on Y is −1.16 eV, counted from fcc Sr (space group Fm-3m, ferromagnetic in r²SCAN, unlike the real metal; the moments lower it by about 8 meV per atom), so dissolving it gives off heat. That is for the growth of the host that favours the solute most, with a chemical potential, counted from the element at 0 K, of −1.93 eV for Y, in equilibrium with elemental Si. It would be 3.48 eV on Si, in the growth that favours each. At saturation the heat on Y is 0.11 eV, with chemical potentials, counted from the elements at 0 K, of −1.27 eV for Sr and −1.93 eV for Y, in equilibrium with solid SrSi₂ from the Materials Project. The higher that is, the less dissolves. The host lies 78 meV per atom above its competing phases, which set the chemical potentials. Its own atoms' are on average that much higher, and one element's may be several times that, which would shift the heats.", "Relaxing moves the nearest atoms: 12 Si by 0.04 Å outwards on average. By the cell's stress and the host's bulk modulus, each atom of Sr would swell the crystal by 8.1 Å³, or 42% of a mean atom's volume. For the fixed cell's strain, 0.01 eV has been taken off its energy there. No moment was put on the solute.", "Its binding energy with a vacancy of Si at 3.07 Å is −0.08 eV, so they repel. There the Sr, which is on Y, moves 0.03 Å towards the empty site. With other neighbours it is −0.05 eV for Y at 4.01 Å, −0.11 eV for Si at 3.12 Å and −0.13 eV for Y at 4.10 Å. Each is counted from the solute and the vacancy in cells of their own, with every cell corrected for its strain. A lone vacancy takes −0.62 eV on Si and 1.21 eV on Y, in the growth for which the heat of solution is given. A kind that takes over 0.3 eV more than the cheapest is rare, and its binding doesn't count.", "The remaining notes are on the crystal's structure and ground state.", "Learned potentials relaxed some other structures of this formula and put them higher, and DFT didn't calculate them, so one may still be lower."]}, "run_times": {"this_property": ["Choice of a supercell: 2 s on 16 vCPUs (Intel Xeon).", "r²SCAN single point, 3 runs (6 atoms, 1,152 k-points): 6 to 14 s each on 4 vCPUs, summing to 32 s.", "r²SCAN single point, 8 runs (128 k-points): from 43 s (53 atoms) to 2.4 min (54 atoms) on 16 vCPUs, summing to 14 min.", "r²SCAN relaxation in a fixed cell, 16 runs (16 k-points): from 15 s (54 atoms, 4 steps) to 46 s (53 atoms, 5 steps) on 16 vCPUs (AMD EPYC), summing to 7.2 min.", "Together these used 5.6 vCPU-hours.", "Its runs, timed or not, include those on the perfect crystal, but not any shared ones behind its elements' energies and its competing phases."]}}